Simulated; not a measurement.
{"formula": "MgGeN2", "space_group": "Cm", "property": "point defect", "of": {"defect": "O on N's site", "site": ["N", "2a", 0.4428, 0, 0.7956]}, "method": {"name": "r²SCAN supercell at one k-point, searched from several starting structures in PBEsol, corrected for its size, and set against HSE06's band edges", "program": "VASP 6.6.1, with our DFT code for the band edges and the permittivity, and pydefect 0.10.1 for the correction"}, "notes": ["The remaining notes are on the crystal's structure and ground state.", "The gap in r²SCAN is typically 20 to 30% too narrow, by our tests."], "caution": "Some of these results are doubtful; see the notes after them.", "values": {"host_band_gap_eV": 2.76, "stable_charges": [1, 0], "transition_levels": [{"charges": "+1/0", "above_valence_band_eV": 2.72, "below_conduction_band_eV": 0.04, "kind": "shallow donor"}], "formation_energy_with_fermi_level_at_valence_band_top_eV": {"+1": -0.78, "0": 1.94}, "formation_energy_with_fermi_level_in_mid_gap_eV": 0.6, "growth_for_these_energies": {"chemical_potentials_from_elements_at_0_K_eV": {"O": -4.91, "N": -0.75}, "in_equilibrium_with": ["elemental Ge", "solid Mg₃N₂ from the Materials Project", "solid MgO from the Materials Project"]}}, "structure": {"cell": {"a": 10.547, "b": 3.149, "c": 5.738, "beta": 98.56}, "sites": [["Mg", "2a", 0, 0, 0], ["Mg", "2a", 0.2491, 0, 0.7536], ["Ge", "2a", 0.4955, 0, 0.5144], ["Ge", "2a", 0.7463, 0, 0.2661], ["N", "2a", 0.2004, 0, 0.0944], ["N", "2a", 0.4428, 0, 0.7956], ["N", "2a", 0.6728, 0, 0.5405], ["N", "2a", 0.9296, 0, 0.3325]], "relaxed_in": "r²SCAN", "starting_structure": "a calculated one from the Alexandria database"}, "ground_state": {"method": "r²SCAN", "program": "our DFT code", "energy_above_hull_meV_per_atom": 99, "magnetic_order": "none"}, "notes_on_the_results": {"notes": ["Charges from +1 to −1 were calculated, in a supercell of 80 atoms whose images lie 10.5 Å apart. There, at one mean-value k-point, away from Γ, VASP relaxed 13 defect structures with PBEsol, and then, with r²SCAN, the best at each charge that the defect held. A relaxation stops, often at its first step in the second functional, once it is predicted to gain under 4 meV more in the first or 8 meV in the second, and that gain is counted. One that runs out of steps may have up to 50 meV left. The size correction (after Kumagai and Oba) uses a static permittivity of 7.8 to 10.1 by axis. Of three sites it is on the one that is lowest at a charge of +1, by 0.94 and 1.16 eV in PBEsol. Its other charges were started only there, and on another site its levels may differ. Of the four sites that N has, only three were calculated.", "Aligned by the mean electrostatic potential, HSE06's valence-band top lies 0.62 eV below r²SCAN's, and its conduction-band bottom 0.19 eV above r²SCAN's, whose gap is 1.94 eV with the supercell's settings. Unless it is said below, a deep level stays put while those edges move, so its depth changes by that edge's shift.", "The level (+1/0) is shallow: no deeper state of its electron was found by a search that began in PBEsol, and a hydrogen-like model with a calculated band mass of 0.24 free-electron masses binds it by roughly 0.041 eV.", "At a charge of +1, it has 1 Ge at 1.86 Å and 3 Mg at 2.03 Å, where N had 1 Ge at 1.78 Å and 3 Mg at 2.01 Å.", "By these energies the crystal can't form from N₂ at 1000 K and 1 bar (−1.03 eV for N), so the growth that needs the least of that gas is taken, whether or not it is the best.", "With the Fermi level at the valence-band top, the formation energy is 5.63 eV at a charge of −1. By these runs that charge is never stable, and in a larger cell the defect may not keep it.", "With the Fermi level less than 0.78 eV above the valence-band top its energy is below zero, so it would form until it had pushed the Fermi level back.", "Only the nearest neighbours are listed, so longer bonds may be left out. HSE06 often makes so wide a gap too narrow, by a few tenths of an eV or, in the widest, by over 2 eV, so levels may lie further from one edge or both than is given, and one just inside the true gap may be missed. The edges' error also passes into the formation energies of charged states, and of those with a shallow or localised carrier.", "The remaining notes are on the crystal's structure and ground state.", "The crystal lies 99 meV per atom above another structure of this formula, one from the Materials Project in space group Pna2_1."], "on_the_method": {"known_error": "Twenty donors' levels were 0.15 eV from measured ones on average, but the seven deeper than 0.1 eV were 0.4 off and the worst 1.4; formation energies were 0.5 eV off for Schottky and Frenkel pairs, nearly all in halides, and a like calculation of neutral oxygen vacancies was 0.8 eV off."}}, "run_times": {"this_property": ["Our DFT code, r²SCAN single point (8 atoms, 96 k-points): 9 s on 4 vCPUs (Intel Xeon).", "Our DFT code, HSE06 single point with band energies (8 atoms, 96 k-points, bands at 2 k-points): 14 min on 16 vCPUs (Intel Xeon).", "Our DFT code, r²SCAN single point with band energies (8 atoms, 225 k-points, bands at 4 k-points): 12 s on 4 vCPUs (Intel Xeon).", "Our DFT code, r²SCAN DFPT Γ-point phonons, permittivity and Born charges with their ground state (8 atoms, 160 k-points, further k-points of its own for the field's response): 42 s on 16 vCPUs (Intel Xeon).", "pydefect, finite-size charge corrections, 15 runs: 2 to 3 s each on 4 vCPUs (AMD EPYC), summing to 31 s.", "Its runs, timed or not, include those on the perfect crystal, and any on an element, but not those behind its hull of competing phases."]}}